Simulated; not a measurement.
{"subject": "Diffusion of one Ir adatom at an A step (with a square microfacet) of Mg(0001)", "series": ["Adatoms at an A step (with a square microfacet) of Mg(0001), in which the adatom changes", "Ir adatoms at an A step (with a square microfacet) of metals' close-packed faces, in which the substrate's metal changes"], "substrate": "The cell has Mg₁₀₈ and one adatom, in 9.53 × 22.60 Å at 90°, and is 26.3 Å high. It was cut from the hcp crystal (a = 3.177 Å in r²SCAN+rVV10, and r²SCAN+rVV10's c/a of 1.618), with close-packed rows along x, and its lowest 54 atoms are held. The slab is the vicinal (1 0 -1 8) face, whose straight steps have no kinks and lie only four or five rows apart. The clean slab was relaxed in each semilocal method, also from one random shake, which found nothing lower by over 0.02 eV. No other reconstruction was tried, whatever the real face does.", "method": {"r²SCAN+rVV10": "Plane-wave PAW in the DFT code, with a cutoff of 570 eV (the middle of a smooth one), 4 × 2 k-points shifted off Γ, Gaussian smearing of 0.15 eV extrapolated to zero, and a dipole correction. Sites and saddles were run without spin, unless a test of each found a lower magnetic state. Each site and saddle is converged to 0.03 eV/Å on DFT's own forces, and each saddle's DFT curvature along its path is negative or nearly zero, unless a doubt says otherwise. Forces had an SCF tolerance of 1e-6 eV an atom, which is looser than the default. Each energy had the default, and the program's search for lower electronic states.", "PBEsol": "Converged in the same way at its own lattice constant (-0.0%), with a cutoff of 420 eV. Its points began at r²SCAN+rVV10's, and it had no search of its own for other sites or paths.", "RPBE": "Converged in the same way at its own lattice constant (+1.7%), with a cutoff of 420 eV. Its points began at r²SCAN+rVV10's, and it had no search of its own for other sites or paths.", "search": "The learned potential PET-MAD-S v1.6.0, corrected to this case's 45 r²SCAN+rVV10 points, proposed the structures. From 22 unlike places it found 8 sites and traced 10 paths between sites. Exchange with the surface's atoms isn't covered. Every energy here is DFT's, but which sites a saddle joins, and the stability of each point in other directions, rest on that corrected potential.", "left_out": "The energies have no zero-point or thermal part, and no spin–orbit coupling. The cell is neutral, and the surface has no defects but those named."}, "known_errors": ["Against 5 measured barriers along steps, r²SCAN+rVV10's median error is 35% (0.27 eV), and against 10 measured Ehrlich–Schwoebel barriers it is 0.15 eV (120% of their mean size), with 0.68 eV the worst. PBEsol's are 39% and 136%, and RPBE's 30% and 98%. Always guessing the median measured value would err by 18% and 0.05 eV (44%), so both miss our marks. It was noticed afterwards that one measured descent probably counts from a trap at the step's brink. Counted so, r²SCAN+rVV10's median error falls to 0.10 eV (85%), which still misses. Real steps have kinks, at which descent can be easier. On flat faces, mostly of metals, r²SCAN+rVV10's barriers have a median error of 26% against 87 measurements, which misses our mark of 20%.", "Against 26 measured adsorption energies of metal atoms, nearly all on metals, r²SCAN+rVV10's median error is 26% (0.53 eV; always guessing the measured median gives 15%), and it binds too strongly in 21. That misses our mark of 10%.", "A harder search from other starts, begun on another potential, was made for 7 random cases of this sort (1 slower one had not ended, and may do worse). It changed none of 27 barriers by over 0.03 eV, and 1 more had a value in only one of the searches. Rearranged structures are only met by chance, and it met one over 0.1 eV below the usual search's lowest in none of those cases.", "In 4 random cases at steps, one more layer with a finer k-mesh and more vacuum changed barriers by a mean of 0.02 eV (4% of their mean size) and at most 0.05 eV, and adsorption energies by a mean of 0.01 eV (1% or less of their mean size) and at most 0.01 eV. It changed one case's Ehrlich–Schwoebel barriers by more, from +0.09 to -0.06 eV by a hop, and from -0.07 to -0.16 by exchange. Wider terraces weren't tried. "], "meanings": "An adsorption energy is from the clean slab and the free atom, and is negative where the atom binds. The terrace's hop runs along the step, between the first and second rows behind the edge's own. A barrier for descending counts from the lowest site at the brink, or from the terrace's if the brink has none. An Ehrlich–Schwoebel barrier is the descent's saddle less that of the terrace's hop. In an exchange the adatom takes the place of an atom of the edge, and pushes it out to the step's foot. Exchange on the terrace and along the foot isn't covered, though on some (100) faces it is the terrace's easier move.", "doubts": ["Some of these results are doubtful; see the notes after them."], "energies_eV": {"barrier for hopping along the step's foot": {"r²SCAN+rVV10": 1.01, "PBEsol": 0.944, "RPBE": 0.877}, "energy at the step's foot, from the terrace": {"r²SCAN+rVV10": -1.57, "PBEsol": -1.551, "RPBE": -1.303}, "adsorption energy at the step's foot": {"r²SCAN+rVV10": -6.761, "PBEsol": -7.57, "RPBE": -6.141}, "adsorption energy in the rearranged structure": {"r²SCAN+rVV10": -8.011}}, "not_found": ["The barrier for hopping on the terrace isn't given in r²SCAN+rVV10, PBEsol and RPBE, as r²SCAN+rVV10's lowest route has its top at the brink, between the edge's row and the first one behind it. That route's top lies 0.20, 0.17 and 0.21 eV above the site.", "Nor is any Ehrlich–Schwoebel barrier given in r²SCAN+rVV10, PBEsol and RPBE, as those count from the terrace's saddle.", "r²SCAN+rVV10 has no barrier for descending by a hop, as the paths that were tried lead down into a rearranged structure."], "agreement_between_methods": ["The barrier for hopping along the step's foot spans 0.133 eV among these 3 methods, or 14% of their mean size.", "The adsorption energy at the step's foot spans 1.429 eV among these 3 methods, or 21% of their mean size.", "They agree on the sign of each energy that more than one of them gives."], "sites_and_saddles_in_r²SCAN+rVV10": {"terrace site": {"nearest_neighbours_A": "2 Mg at 2.43, 1 Mg at 2.59, 1 Mg at 2.61", "distance_beyond_the_edge's_row_A": -2.86, "height_over_the_edge's_row_A": 1.52, "most_displaced_atom_of_the_slab": "Mg, by 0.63 Å", "adatom's_Hirshfeld_moment_muB": 0.0, "change_in_the_work_function_eV": 0.08, "atoms_around_the_adatom_A": "Ir 0.00 0.00 0.00; Mg -1.85 0.49 -1.50; Mg 1.85 0.49 -1.50; Mg 0.00 -1.98 -1.68; Mg 0.00 2.53 -0.63; Mg 0.00 0.36 -4.07"}, "saddle on the terrace, whose barrier isn't given": {"energy_over_the_terrace_site_eV": 0.203, "nearest_neighbours_A": "1 Mg at 2.39, 1 Mg at 2.51, 1 Mg at 2.55, 1 Mg at 2.76", "distance_beyond_the_edge's_row_A": -2.41, "height_over_the_edge's_row_A": 1.4, "most_displaced_atom_of_the_slab": "Mg, by 0.69 Å", "adatom's_Hirshfeld_moment_muB": 0.0, "change_in_the_work_function_eV": 0.09, "adatom's_rough_share_of_the_motion_along_the_path": 0.31, "atoms_around_the_adatom_A": "Ir 0.00 0.00 0.00; Mg 1.38 -0.05 -1.95; Mg -2.19 0.03 -1.23; Mg -0.55 2.36 -0.78; Mg -0.39 -2.36 -1.38; Mg 2.45 2.23 -0.50; Mg -0.54 -0.10 -4.15"}, "site at the step's foot": {"energy_over_the_terrace_site_eV": -1.57, "nearest_neighbours_A": "2 Mg at 2.48, 2 Mg at 2.56, 1 Mg at 2.73, 1 Mg at 2.83", "distance_beyond_the_edge's_row_A": 1.91, "height_over_the_edge's_row_A": -0.93, "most_displaced_atom_of_the_slab": "Mg, by 0.51 Å", "adatom's_Hirshfeld_moment_muB": 0.0, "change_in_the_work_function_eV": 0.05, "atoms_around_the_adatom_A": "Ir 0.00 0.00 0.00; Mg 1.80 0.51 -1.63; Mg -1.80 0.51 -1.62; Mg 1.66 -1.85 0.60; Mg -1.66 -1.85 0.60; Mg 0.00 -1.90 -1.96; Mg 0.00 2.78 -0.55"}, "saddle along the step's foot": {"energy_over_the_terrace_site_eV": -0.56, "nearest_neighbours_A": "1 Mg at 2.40, 1 Mg at 2.61, 1 Mg at 2.63, 1 Mg at 2.65, 1 Mg at 2.76", "distance_beyond_the_edge's_row_A": 3.12, "height_over_the_edge's_row_A": -1.08, "most_displaced_atom_of_the_slab": "Mg, by 0.77 Å", "adatom's_Hirshfeld_moment_muB": 0.0, "change_in_the_work_function_eV": 0.09, "adatom's_rough_share_of_the_motion_along_the_path": 0.24, "atoms_around_the_adatom_A": "Ir 0.00 0.00 0.00; Mg 0.24 -0.83 -2.24; Mg -1.40 2.03 -0.84; Mg 0.17 -2.61 0.29; Mg 1.62 1.93 -0.84; Mg -2.49 -0.70 -0.98; Mg 3.01 -0.72 -1.08"}, "rearranged structure": {"energy_over_the_terrace_site_eV": -2.82, "nearest_neighbours_A": "1 Mg at 2.44, 2 Mg at 2.64, 2 Mg at 2.65, 1 Mg at 2.72, 2 Mg at 2.73", "distance_beyond_the_edge's_row_A": -0.64, "height_over_the_edge's_row_A": -0.6, "most_displaced_atom_of_the_slab": "Mg, by 1.72 Å, with its neighbours 1 Ir at 2.44 Å", "adatom's_Hirshfeld_moment_muB": 0.0, "change_in_the_work_function_eV": -0.25, "atoms_around_the_adatom_A": "Ir 0.00 0.00 0.00; Mg 0.00 0.23 2.43; Mg -1.58 0.40 -2.07; Mg 1.58 0.40 -2.07; Mg 1.56 -2.13 0.28; Mg -1.56 -2.13 0.28; Mg 2.57 0.66 0.61; Mg -2.57 0.66 0.61; Mg 0.00 2.66 -0.60; Mg 0.00 -2.22 -2.38"}}, "clean_surface": {"work_function_eV": {"r²SCAN+rVV10": 3.79, "PBEsol": 3.72, "RPBE": 3.6}}, "free_atom": {"moment_muB": {"r²SCAN+rVV10": 3.0, "PBEsol": 3.0, "RPBE": 3.0}}, "notes_on_the_results": {"doubts": ["The search met a structure in which the atom has gone beneath the surface, or displaced or reacted with its atoms, and which is 1.25 eV lower in r²SCAN+rVV10. So any barriers are those of a metastable adatom, and the barrier to that structure, which wasn't calculated, may be lower.", "In r²SCAN+rVV10 a path between sites leads down into a rearranged structure, on the corrected potential. It wasn't counted as a hop, so the atom may well sink or react before it hops, and no rates are given."]}, "run_times": ["r²SCAN+rVV10 relaxation of a bulk metal in the DFT code (2 atoms): 15 s on 8 vCPUs (AMD EPYC).", "r²SCAN+rVV10 relaxation of a clean slab (108 atoms): 662 s on 16 vCPUs (Intel Xeon 6975P-C).", "search for sites and paths on the learned potential PET-MAD-S v1.6.0 (109 atoms): 1,087 s on 8 vCPUs (AMD EPYC).", "r²SCAN+rVV10 single points that steer the search in the DFT code, 10 runs (109 atoms): 12 to 37 s each on one H100.", "search for sites and paths on the learned potential PET-MAD-S v1.6.0, corrected to the DFT points so far, 5 runs (109 atoms): 493 to 1,037 s each on 8 vCPUs (AMD EPYC, Intel Xeon).", "r²SCAN+rVV10 points that settle a minimum, and its search for lower states, in the DFT code, 5 runs (109 atoms): 50 to 68 s each on one H100.", "r²SCAN+rVV10 points that settle a saddle, and its search for lower states, in the DFT code, 6 runs (109 atoms): 36 to 65 s each on one H100.", "r²SCAN+rVV10 single point of a clean slab, with the search for lower states, in the DFT code (108 atoms): 33 s on one H100.", "r²SCAN+rVV10 states of a free atom in the DFT code (1 atoms): 242 s on 8 vCPUs (AMD EPYC).", "PBEsol relaxation of a bulk metal in the DFT code (2 atoms): 7 s on 8 vCPUs (AMD EPYC).", "PBEsol relaxation of a clean slab, 2 runs (108 atoms): 31 to 399 s each on 16 vCPUs (AMD EPYC, AMD EPYC 9755).", "PBEsol single point of a clean slab, with the search for lower states, in the DFT code (108 atoms): 446 s on 16 vCPUs (Intel Xeon 6975P-C).", "PBEsol states of a free atom in the DFT code (1 atoms): 30 s on 8 vCPUs (AMD EPYC).", "PBEsol points that settle a minimum, and its search for lower states, in the DFT code, 2 runs (109 atoms): 26 to 38 s each on one H100.", "PBEsol points that settle a saddle, and its search for lower states, in the DFT code, 2 runs (109 atoms): 31 to 32 s each on one H100.", "RPBE relaxation of a bulk metal in the DFT code (2 atoms): 7 s on 8 vCPUs (AMD EPYC).", "RPBE relaxation of a clean slab, 2 runs (108 atoms): 67 to 487 s each on 16 vCPUs (Intel Xeon).", "RPBE single point of a clean slab, with the search for lower states, in the DFT code (108 atoms): 505 s on 16 vCPUs (AMD EPYC 9755).", "RPBE states of a free atom in the DFT code (1 atoms): 49 s on 8 vCPUs (AMD EPYC).", "RPBE points that settle a minimum, and its search for lower states, in the DFT code, 2 runs (109 atoms): 26 to 38 s each on one H100.", "RPBE points that settle a saddle, and its search for lower states, in the DFT code, 2 runs (109 atoms): 33 to 35 s each on one H100."]}